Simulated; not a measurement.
{"formula": "CH6N5NaO3", "space_group": "C2/c", "property": "band gap", "method": {"name": "HSE06, without phonons or spin–orbit coupling, but for the values that name the coupling", "program": "dft", "known_error": "In our tests on crystals other than halides to which it gave 4 to 6 eV, HSE06 missed 14 measured band gaps by 0.4 eV on average, nearly always too narrow, and 28 edges of absorption by as much, either way."}, "notes": ["Coordinates of k are in the reciprocal axes of the conventional cell."], "values": {"band_gap_eV": 5.01, "gap_type": "direct", "valence_top_at": "zone-boundary point k = (0, 1, 0)", "conduction_bottom_at": "zone-boundary point k = (0, 1, 0)", "least_direct_gap_eV": 5.01, "band_gap_with_spin_orbit_eV": 5.01}, "structure": {"cell": {"a": 8.427, "b": 22.648, "c": 6.99, "beta": 114.66}, "sites": [["Na", "4a", 0, 0, 0], ["Na", "4e", 0, 0.168, 0.25], ["C", "8f", 0.0312, 0.3047, 0.5253], ["O", "8f", 0.0011, 0.106, 0.5145], ["O", "8f", 0.2076, 0.0023, 0.8545], ["O", "8f", 0.2272, 0.1713, 0.8707], ["N", "8f", 0.014, 0.2448, 0.5201], ["N", "8f", 0.045, 0.3976, 0.0275], ["N", "8f", 0.1055, 0.342, 0.049], ["N", "8f", 0.1237, 0.3935, 0.5571], ["N", "8f", 0.1768, 0.3367, 0.5923], ["H", "8f", 0.0987, 0.1216, 0.9644], ["H", "8f", 0.1003, 0.1201, 0.6392], ["H", "8f", 0.1008, 0.2307, 0.9789], ["H", "8f", 0.1169, 0.2237, 0.6359], ["H", "8f", 0.2015, 0.4677, 0.1023], ["H", "8f", 0.2319, 0.4641, 0.6131]], "relaxed_in": "r²SCAN+rVV10", "starting_structure": "a calculated one from the Materials Cloud three-dimensional crystals database, as copied in the data set Massive Atomic Diversity"}, "ground_state": {"method": "r²SCAN+rVV10", "program": "dft", "energy_above_hull_meV_per_atom": 246, "band_gap_eV": 3.93, "magnetic_order": "none"}, "notes_on_the_results": {"notes": ["The valence bands are as high at Γ, to within 0.01 eV.", "Spin–orbit coupling doesn't change the gap in r²SCAN on this structure, and so is taken not to change HSE06's."]}, "run_times": {"this_property": ["HSE06 single point with band energies (64 atoms, 12 k-points, bands at 4 k-points): 24 s on 32 vCPUs (AMD EPYC).", "r²SCAN single point, 2 runs (64 atoms): 6 s (15 k-points) and 16 s (72 k-points) on 16 vCPUs (AMD EPYC).", "r²SCAN single point with band energies, 2 runs (64 atoms, 15 k-points): 13 s (bands at 21 k-points) and 24 s (bands at 63 k-points) on 16 vCPUs (AMD EPYC).", "r²SCAN+SOC single point with band energies (64 atoms, 15 k-points, with a search for the band edges over many further k-points): 31 s on 16 vCPUs (AMD EPYC).", "Together these used 37 vCPU-minutes.", "Of these, the runs added for a study of the band edges with spin–orbit coupling (methods run: r²SCAN, r²SCAN+SOC) used 24 vCPU-minutes.", "A calculation may also rest on runs that weren't added for it."]}}